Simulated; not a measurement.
{"formula": "Sc6AgIn3", "space_group": "P2_1/m", "property": "relaxed structure and formation energy", "method": {"name": "r²SCAN", "program": "dft", "known_error": "On alloys and other crystals with few anions or none in our tests, it missed measured formation enthalpies by 0.05 eV per atom and volumes by 1.5% on average. Its competing phases and elements may have used any of our builds. Put on one zero, their energies agreed within 0.13 meV per atom in nine of ten, but about one magnetic run in fifty ended in another state."}, "notes": ["A learned potential took the relaxation's first steps, and DFT finished it. No distortion of lower symmetry was looked for, except any that an order of spins or orbitals brings, so the crystal may be unstable against one.", "The hull is built from a list of measured and predicted phases of these elements, in the same method. Most of those were relaxed by a learned potential and then loosely by DFT, which in a few left the potential's cell as it was.", "In our tests the cohesive energies of 22 transition metals missed by 0.4 eV per atom on average, and a compound carries its elements' errors in proportion.", "The states at the Fermi level are averaged over about 0.1 eV.", "A label such as Sc1 counts that element's sites, in the structure's order.", "The formation energy is relative to hcp Sc (ferromagnetic in r²SCAN, unlike the real metal; the moments lower that metal by about 40 meV per Sc atom), fcc Ag and tetragonal In.", "Our list of phases has no other structure of this formula, so none was compared.", "r²SCAN can give a metal moments that are too large, or that the real one lacks, and can choose the wrong order."], "structure": {"cell": {"a": 8.614, "b": 5.04, "c": 10.896, "beta": 108.88}, "sites": [["Sc", "2e", 0.0441, 0.25, 0.4181], ["Sc", "2e", 0.2639, 0.25, 0.0074], ["Sc", "2e", 0.3601, 0.25, 0.3295], ["Sc", "2e", 0.4132, 0.25, 0.6262], ["Sc", "2e", 0.6516, 0.25, 0.1979], ["Sc", "2e", 0.8299, 0.25, 0.8253], ["Ag", "2e", 0.5433, 0.25, 0.8946], ["In", "2e", 0.1242, 0.25, 0.717], ["In", "2e", 0.7225, 0.25, 0.5253], ["In", "2e", 0.9714, 0.25, 0.1198]], "relaxed_in": "r²SCAN", "before_relaxation": {"source": "a calculated one from the Alexandria database", "space_group": "P2_1/m", "cell": {"a": 8.647, "b": 5.041, "c": 10.955, "beta": 109.31}, "sites": [["Sc", "2e", 0.0446, 0.25, 0.4202], ["Sc", "2e", 0.2608, 0.25, 0.0101], ["Sc", "2e", 0.3585, 0.25, 0.3302], ["Sc", "2e", 0.4125, 0.25, 0.6294], ["Sc", "2e", 0.6527, 0.25, 0.2006], ["Sc", "2e", 0.8259, 0.25, 0.8267], ["Ag", "2e", 0.5401, 0.25, 0.9029], ["In", "2e", 0.1212, 0.25, 0.7177], ["In", "2e", 0.7216, 0.25, 0.525], ["In", "2e", 0.9715, 0.25, 0.122]]}}, "values": {"formation_energy_eV_per_atom": -0.39, "energy_above_hull_meV_per_atom": 66, "cohesive_energy_eV_per_atom": 3.81, "band_gap_eV": 0.0, "states_at_fermi_level_per_eV_per_atom": 0.61, "unenhanced_sommerfeld_coefficient_mJ_per_K2_per_mol_of_atoms": 1.43, "density_g_per_cm3": 5.36, "volume_Å3_per_atom": 22.38, "magnetic_order": "antiferromagnetic", "kind_of_order_is_decided_in_this_method": true, "net_moment_μB_per_formula_unit": 0.0, "dimensions_of_bonding": 3, "is_polar": false, "nearest_neighbours_Å": {"Sc–Ag": 2.77, "Sc–In": 2.96, "Sc–Sc": 3.11}, "neighbours": {"Sc1": "7 In at 3.04 to 3.34 Å and 5 Sc at 3.17 to 3.46 Å [anticuboctahedron]", "Sc2": "4 In (1 at 3.00, 1 at 3.14 and 2 at 3.25 Å), 3 Ag (2 at 3.02 and 1 at 3.04 Å) and 7 Sc at 3.31 to 3.62 Å", "Sc3": "8 Sc at 3.11 to 3.33 Å and 4 In (1 at 3.16, 2 at 3.18 and 1 at 3.39 Å)", "Sc4": "1 Ag at 2.77 Å, 4 In (1 at 2.96, 2 at 3.03 and 1 at 3.19 Å) and 7 Sc at 3.11 to 3.54 Å [anticuboctahedron]", "Sc5": "3 Ag (2 at 3.01 and 1 at 3.13 Å), 4 In (2 at 3.13, 1 at 3.14 and 1 at 3.42 Å) and 7 Sc at 3.27 to 3.60 Å", "Sc6": "1 Ag at 2.81 Å, 5 In at 3.00 to 3.12 Å and 6 Sc at 3.18 to 3.62 Å", "Ag": "8 Sc at 2.77 to 3.13 Å and 1 In at 3.50 Å", "In1": "8 Sc at 2.96 to 3.13 Å, 3 In (2 at 3.34 and 1 at 3.41 Å) and 1 Ag at 3.50 Å [distorted anticuboctahedron]", "In2": "11 Sc at 3.03 to 3.42 Å and 1 In at 3.41 Å [anticuboctahedron]", "In3": "9 Sc at 3.00 to 3.39 Å and 2 In at 3.34 Å"}, "shortest_distances_of_other_pairs_Å": {"Ag–Ag": 3.65}, "lowest_mixture_of_other_formulas": [{"formula": "Sc2In", "space_group": "P6_3/mmc", "share_of_atoms": 0.75, "formation_energy_eV_per_atom": -0.477, "structure_is_from": "the Materials Project"}, {"formula": "ScAg2", "space_group": "I4/mmm", "share_of_atoms": 0.15, "formation_energy_eV_per_atom": -0.292, "structure_is_from": "the Materials Project"}, {"formula": "ScIn", "space_group": "P4/mmm", "share_of_atoms": 0.1, "formation_energy_eV_per_atom": -0.556, "structure_is_from": "the Materials Project"}], "energy_above_that_mixture_meV_per_atom": 66}, "run_times": {"relaxation_and_ground_state": ["The learned potential PET-MAD, first guess at the structure, which DFT may not use (20 atoms): 11 s on 4 vCPUs (Intel Xeon).", "r²SCAN single point (20 atoms, 24 k-points, spin-polarised): 1.7 min on 4 vCPUs (Intel Xeon).", "r²SCAN single point, 38 runs: from 9 s (20 atoms, 72 k-points, light settings) to 3.1 min (40 atoms, 40 k-points, spin-polarised, light settings) on 16 vCPUs, summing to 46 min.", "r²SCAN relaxation (20 atoms, 96 k-points, spin-polarised, 5 steps): 1.9 min on 16 vCPUs (Intel Xeon).", "r²SCAN single point, 8 runs (spin-polarised, light settings): from 3.0 min (20 atoms, 72 k-points) to 15 min (40 atoms, 40 k-points) on 16 vCPUs (Intel Xeon), summing to 62 min.", "r²SCAN single point with band energies (40 atoms, 100 k-points, bands at 101 k-points, spin-polarised): 4.5 min on 16 vCPUs (Intel Xeon).", "Together these used 31 vCPU-hours."]}}